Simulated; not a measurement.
{"formula": "LiCuPdO4", "space_group": "Imma", "property": "magnetic ordering temperature, exchange couplings and magnons", "method": {"name": "r²SCAN fit to collinear orders' energies, with a classical Monte Carlo", "program": "The DFT code and UppASD 6.0.2", "known_error": "Our tests had too few crystals with such spins to give its error."}, "notes": ["The couplings are from the energies of collinear orders, with the relaxed crystal held. 15 runs were made, in cells of up to 28 atoms. The k-meshes have 64 to 125 points.", "The magnons are from linear spin-wave theory without anisotropy.", "This fit gave KCuF₃ five times its measured temperature, so with spins on Cu its temperatures may be far too high.", "The Curie–Weiss temperature is much rougher than an ordering temperature, and can have the wrong sign where couplings compete.", "A coupling's neighbours are the number of such pairs that an atom of its first site has, on average.", "With the same couplings, quantum spins S would have mean-field and Curie–Weiss temperatures (S + 1)/S times as large as these classical ones.", "The remaining notes are on the crystal's structure and ground state.", "r²SCAN can choose the wrong magnetic order, or give one to a crystal that really has none."], "caution": "The crystal's structure or ground state is in some doubt; see the notes after the results.", "structure": {"cell": {"a": 5.823, "b": 5.977, "c": 8.385}, "sites": [["Li", "4e", 0, 0.25, 0.6337], ["Cu", "4c", 0.25, 0.25, 0.25], ["Pd", "4a", 0, 0, 0], ["O", "8h", 0, 0.0255, 0.2377], ["O", "8i", 0.228, 0.25, 0.0126]], "relaxed_in": "r²SCAN", "starting_structure": "a calculated one from the Alexandria database"}, "values": {"neel_temperature_K": 112, "mean_field_temperature_K": 215, "curie_weiss_temperature_K": 60, "model_keeps_the_order": true, "magnon_bandwidth_meV": 119, "fastest_magnon_speed_km_per_s": 13, "slowest_magnon_speed_km_per_s": 7.2, "mean_spins_with_what_they_induce_μB": {"Cu": 2.0}, "chief_couplings": [{"pair": "Cu–Cu", "distance_Å": 2.91, "neighbours": 2, "spins": "parallel", "J_meV": 24.8}, {"pair": "Cu–Cu", "distance_Å": 5.82, "neighbours": 2, "spins": "parallel", "J_meV": -6.1}, {"pair": "Cu–Cu", "distance_Å": 5.91, "neighbours": 4, "spins": "opposed", "J_meV": -4.0}, {"pair": "Cu–Cu", "distance_Å": 5.91, "neighbours": 4, "spins": "opposed", "J_meV": -1.1}, {"pair": "Cu–Cu", "distance_Å": 5.98, "neighbours": 2, "spins": "parallel", "J_meV": -1.0}]}, "ground_state": {"method": "r²SCAN", "program": "dft", "energy_above_hull_meV_per_atom": 0, "magnetic_order": "antiferromagnetic"}, "notes_on_the_results": {"notes": ["They are fitted to E = −Σ J e·e over pairs of unit vectors, so a positive J favours parallel spins. There are 7 couplings, out to 6.6 Å, which take in those of longer bonds. Of the couplings, 2 are too small to tell from none, and taken as none. The fit misses the energies by 0.13 meV per spin, where those energies span 70 meV per spin.", "All of one atom's couplings add up to: Cu +55.6 meV. In such a sum each counts as positive where it favours this order. In the model, parallel spins lie 20 meV per spin above this order, with the structure held.", "In the model this order is stable against every small turn, so no spiral, canting or other order lies lower.", "The remaining notes are on the crystal's structure and ground state.", "Without a U, the gap in r²SCAN of a compound with moments on an open d shell can be several times too narrow."]}, "run_times": {"this_property": ["r²SCAN single point, 13 runs (28 atoms, spin-polarised): from 8 s (64 k-points) to 35 s (72 k-points) on 16 vCPUs, summing to 4.5 min.", "r²SCAN single point, 2 runs (14 atoms, 5×5×5 k-mesh, spin-polarised): 16 to 21 s each on 4 vCPUs (Intel Xeon).", "UppASD, classical Heisenberg Monte Carlo temperature scan with the model's ground state and spin waves (4 spins and 28 couplings per cell, supercells of some thousands of spins): 17 s on 16 vCPUs (AMD EPYC).", "Together these used 80 vCPU-minutes."]}}